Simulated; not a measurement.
{"material": "amorphous Al₇₈P₁₂Si₁₀ oxide", "nominal_atomic_percent": {"Al": 29.21, "O": 62.55, "P": 4.49, "Si": 3.75}, "how_its_cells_were_made": "The learned potential PET-MAD-S 1.6 cooled 6 melts of about 101 atoms (starting temperature 3100 to 3700 K) at 68 to 80 K/ps, with its pressure corrected to DFT's, to 45% of their starting temperature, and then to 300 K in a few ps. VASP, in r²SCAN+rVV10 without spin, then relaxed each glass's atoms and volume at 0 K. Springs kept the hot anions from pairing. So fast a quench leaves more disorder than a real glass has, and the composition may really crystallise or unmix.", "cell": "Number 6 of 6. One cell's values scatter about the glass's.", "atoms_in_the_cell": {"Al": 30, "O": 63, "P": 4, "Si": 4}, "structure": {"method": "A learned potential's quench, last relaxed in r²SCAN+rVV10 by our DFT code.", "cubic_cell_side_angstrom": 10.568, "positions_angstrom": {"Al": [[4.44, 6.5, 0.14], [8.65, 3.29, 0.09], [10.36, 4.22, 2.52], [0.08, 3.61, 5.97], [2.77, 9.0, 9.45], [9.22, 5.9, 7.99], [2.1, 2.88, 0.95], [3.03, 3.05, 4.66], [2.41, 2.02, 7.2], [2.44, 8.99, 6.28], [6.65, 2.62, 8.56], [6.32, 1.39, 0.88], [8.26, 8.0, 9.66], [4.48, 9.11, 0.96], [1.88, 0.64, 4.81], [5.02, 4.09, 1.5], [10.57, 9.62, 0.4], [6.84, 4.88, 4.14], [4.88, 4.11, 6.78], [0.01, 8.84, 7.97], [4.41, 7.26, 7.34], [7.91, 2.55, 2.53], [4.4, 0.21, 3.1], [2.13, 8.54, 3.1], [8.44, 7.63, 3.93], [6.9, 6.41, 1.36], [3.99, 1.41, 9.98], [6.77, 6.36, 6.29], [2.28, 5.43, 2.48], [10.14, 7.28, 1.67]], "O": [[0.86, 8.54, 1.85], [0.47, 5.8, 1.91], [1.02, 9.19, 9.47], [7.67, 0.76, 5.48], [1.73, 3.95, 10.12], [5.91, 4.94, 5.6], [7.58, 3.94, 9.46], [3.35, 4.72, 4.16], [5.72, 1.67, 9.79], [5.6, 7.65, 1.08], [7.6, 0.82, 3.05], [6.16, 5.3, 2.62], [3.52, 7.63, 5.64], [8.73, 4.2, 1.65], [3.8, 2.59, 0.82], [3.63, 5.31, 1.34], [3.54, 9.38, 2.45], [7.98, 1.87, 0.8], [0.93, 8.27, 6.7], [2.15, 9.49, 4.56], [7.52, 6.49, 10.15], [0.52, 0.67, 3.75], [5.09, 6.5, 8.98], [2.47, 6.84, 3.53], [7.58, 3.23, 4.26], [1.46, 2.57, 5.4], [9.32, 7.59, 8.3], [1.6, 3.74, 2.41], [5.46, 4.08, 8.44], [3.74, 10.25, 10.26], [9.83, 5.39, 6.45], [10.15, 2.86, 9.85], [7.98, 1.41, 8.5], [1.21, 1.37, 1.36], [8.38, 7.07, 2.27], [9.51, 8.18, 0.29], [10.39, 5.18, 9.07], [5.95, 7.74, 6.72], [6.06, 2.76, 2.06], [9.83, 2.38, 2.65], [9.23, 2.7, 6.25], [5.63, 10.47, 4.32], [2.24, 0.37, 6.52], [3.3, 1.45, 3.85], [3.31, 7.85, 0.09], [1.5, 5.75, 5.63], [10.13, 7.32, 4.32], [9.82, 10.53, 1.79], [9.68, 0.24, 9.93], [5.77, 5.1, 0.23], [6.55, 2.71, 6.74], [9.44, 10.15, 7.6], [3.37, 8.62, 7.87], [10.32, 4.58, 4.28], [5.41, 0.07, 1.58], [7.61, 9.6, 9.28], [2.87, 1.85, 8.81], [3.79, 5.57, 6.69], [7.46, 5.69, 7.79], [7.72, 6.32, 4.8], [3.77, 2.86, 6.28], [0.94, 3.36, 7.72], [7.78, 9.18, 4.24]], "P": [[8.66, 0.1, 8.82], [7.15, 10.57, 4.24], [0.07, 1.07, 2.38], [0.55, 3.83, 9.17]], "Si": [[3.03, 6.13, 5.19], [6.43, 5.32, 9.21], [0.01, 6.02, 5.12], [7.77, 2.38, 5.74]]}}, "density": {"method": "The volume that VASP's r²SCAN+rVV10 gave after the learned potential's quench.", "known_error": "It was 4% from the measured density (root mean square) in 45 oxide glasses and dense films.", "g_per_cm3": 2.89}, "thermal_conductivity": {"method": "Calculated by the harmonic theory of Allen and Feldman, in r²SCAN+rVV10 without spin, by our plane-wave PAW DFT code. That relaxed the cell's atoms again at its volume, to 0.003 eV/Å, and found its force constants by perturbation theory, at 500 eV and Γ. They were interpolated to 4×4×4 wavevectors, with the long-ranged forces of the Born charges. A mode's diffusivity sums its couplings to the others by the heat flux, and we gave that sum's delta function a Gaussian's standard deviation of 1.6 meV, which is four spacings of the lower half of the modes. The modes have Bose–Einstein statistics, and the structure is frozen at every temperature. Anharmonicity, the long free paths of sound waves, any electrons' heat and a film's interfaces are left out.", "known_error": "It usually reads low, and it failed its check on films. For about 55 bulk oxide glasses at room temperature, it gave a median 0.8 of the measured value, and 0.65 to 1.1 for eight in ten. About a quarter of those were measured as diffusivities, which we multiplied by our own heat capacities. For 19 oxide and nitride films the median was 0.8 too, but that range was 0.5 to 1.6, and it predicted the changes between one laboratory's films no better than assuming none. In–Zn and In–Ga–Zn oxides read 0.45 to 0.75, and no oxide of Hf or Zr could be checked. Other temperatures are nearly unchecked, and the cold values can be much lower still, as Si₃N₄'s was at 100 K.", "at_300_k_w_per_m_k": 1.22, "along_x_y_and_z_at_300_k_w_per_m_k": [1.1, 1.32, 1.25], "by_temperature_w_per_m_k": {"100 K": 0.487, "150 K": 0.754, "200 K": 0.959, "250 K": 1.11, "300 K": 1.22, "400 K": 1.37, "500 K": 1.46, "600 K": 1.51}}, "dielectric_response": {"method": "Perturbation theory in r²SCAN+rVV10 by our DFT code, on a shifted 2×2×2 mesh, with the ions' part from the harmonic modes at Γ. One soft mode can dominate that part in a cell.", "known_error": "These weren't themselves checked against measurements. In 356 oxide cells both constants were a median 2% above those of a method in VASP, whose static constant erred by about 25% against measured oxides. That one was 1.6 to 1.8 times too high for five of nine films with much La or Zr, and only 0.4 to 0.6 of the four highest measured constants, those of Nb₂O₅, SrTa₂O₆, LaLuO₃ and a bismuth borate.", "electronic_dielectric_constant": 2.6, "static_dielectric_constant": 6.42, "mean_born_charges_e": {"Al": 2.73, "O": -1.74, "P": 3.54, "Si": 3.36}}, "run_times": ["r²SCAN+rVV10 relaxation, perturbation theory with a field and Allen–Feldman sums in our DFT code (101 atoms): 362 s on 16 vCPUs (AMD EPYC)."]}